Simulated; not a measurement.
{"step": "MoO2Br2* → MoO2Br* + Br*", "covered_by": "NH*, 12 in the cell, or 10.7 a nm²", "face": "Mo(110)", "about": "Part of a network of reactions for the thermal atomic layer deposition of Mo on itself. The slab was cut from the crystal at rev-vdW-DF2's lattice (a = 3.149 Å), and is 6.7 Å thick, with its lowest 50% of atoms held. In rev-vdW-DF2's tests of this slab with Cl, CO and an adatom, a finer k-mesh than the energies' moved an energy of adsorption by up to 0.03 eV (1.5%), a wider cell (where the site was the same) by 0.02 eV (0.8%), and more held layers by 0.02 eV (0.9%), where the percentages are of those energies' mean size. ", "method": "Plane-wave PAW DFT in our DFT code. rev-vdW-DF2 made the structures and vibrations, from starts that learned potentials proposed, and r²SCAN+rVV10, optB88-vdW and RPBE are single points on those structures. optB88-vdW is close kin to rev-vdW-DF2, so their agreement shows little. RPBE has no dispersion, so it binds large fragments too weakly, to the slab and to each other. A star marks what is adsorbed. Energies are electronic, with no zero-point energy unless they say so. PET-MAD ran with D3 dispersion. The slab is Mo64, with its lowest 32 atoms held, in a cell of 1.12 nm² by 25 Å, with a dipole correction. Its k-mesh is 2×2 shifted for structures and 3×3 for energies, which are extrapolated from a Gaussian smearing of 0.2 eV. Each energy had a search for lower electronic states. rev-vdW-DF2's also tested for a magnet, and the other methods have spin only where it found one. In a bond or a structure the slab's atoms are marked (s) and the layer's (l), and z is from the slab's highest atom under the layer alone. Atoms count as bonded within 1.22 times the sum of their covalent radii plus 0.1 Å, and hollows of different stacking aren't told apart. Wavenumbers are with the slab held still, so by the reduced mass the stretch of a bond to one of its atoms is too low, by up to about half where that atom is much the lighter. The layer is held still too, so the stretch of a heavy atom's bond to one of its light atoms can be several times too low. The layer's copies are spectators, and whatever the equation names is added to them. Every structure has that same count, which stay whole on the slab but are arranged anew, and its energy is taken against the layer alone, as its own search arranged it, which needn't be the lowest way. What is added can squeeze the spectators into the rest of a small cell, which can cost more than on a wide face at this coverage. Only a metal atom that is added, bare or in a complex, may bond to spectators, and not if one of its ligands is their like. Any other bond to one counts as another species, and so as another step. Whether such a layer would form, or last at a process's temperature, isn't tested here. Each reactant and product is at its lowest found, in a cell of its own with the whole layer. But MoO2Br2* was sought by landing the free molecule, so a lower form may lie behind a barrier. A path may pass through such a form, and the values still count from the given one.", "the_layer_alone_in_rev-vdW-DF2": {"copies_by_their_bonds": {"N to 3 Mo": 8, "N to 4 Mo": 4}}, "search": "The learned potential PET-MAD began 18 scans and 40 guesses with the bonds half made, tried tops in 64 further arrangements of the spectators, and refined the lowest. Another search began from a low pose of MoO2Br2* that DFT had relaxed. DFT tried only the lowest few paths, and a lower one may exist. Moves between sites, of the spectators too, are taken to be faster than the step.", "known_errors": ["Against 15 barriers of small molecules on Ru, Rh, Ir and NiAl, derived from measurements (three are those of functionals that match molecular beams, one of them RPBE), the mean absolute error was 0.41 eV (46% of the mean size) in rev-vdW-DF2, 0.50 (55%) in r²SCAN+rVV10, 0.35 (39%) in optB88-vdW and 0.16 (18%) in RPBE. On average rev-vdW-DF2 put the 7 from the gas 0.56 eV (77%) too low, the 5 splittings on the surface 0.29 eV (31%) too low and the 3 recombinations 0.28 eV (22%) too high. In rev-vdW-DF2, 29 differences between them of over 0.2 eV (0.87 on average) were 58% off, and 86% had the right sign. So rev-vdW-DF2 missed our pass mark (0.2 eV and 25%, with differences under 50% off and 85% right in sign). RPBE met it. Trends between faces are barely tested. No measured case had a halogen, a precursor or a large ligand, or was on Mo or a silicide.", "In all 26 whole reactions that were checked against tabulated enthalpies (of metal halides, carbonyls and RuO₄), all four methods put the way from the gaseous precursor to the film too far uphill, by a mean 1.6 to 1.9 eV a molecule (47% to 57% of the mean size). Their spread doesn't show this error, and how it's shared among the steps is unknown.", "That check is of clean faces. Among spectators only two values were checked, water's binding among O on Ru and CO's barrier to burning among O on Rh (with 0.44 of a layer, against the measured 0.5), and the mean absolute error was 0.18 eV (20% of the mean size) in rev-vdW-DF2, 0.33 (37%) in r²SCAN+rVV10, 0.18 (21%) in optB88-vdW and 0.27 (30%) in RPBE. These are too few for a pass.", "A lower arrangement may exist. A fragment that is no step's reactant has seldom had such a start.", "Of 161 random states and tops on covered faces, a search twice as long from another seed found one lower by over 0.1 eV for 29 (18%), by 1.12 eV at most, and only a higher one for 25. It found one for 1 of the 2 that had none.", "In 14 random cases with no spin in the narrower cells, VASP's r²SCAN+rVV10 gave the saddles' heights over their two ends within 0.008 eV of this program's on average (1.0% of their mean size), and 0.04 eV at worst."], "outcome": "The top is a saddle that was converged on DFT's forces, with a negative curvature along its mode. DFT relaxations from its two sides gave the structures before and after it. Those could stop at 0.05 eV/Å, so either may be a shelf and no true minimum.", "top_above_the_reactants_eV": {"covered": {"rev-vdW-DF2": 0.75, "r²SCAN+rVV10": 0.86, "optB88-vdW": 0.78, "RPBE": 0.75, "range": "0.11 eV, 14% of their mean size (0.11 eV without RPBE)"}, "clean": {"rev-vdW-DF2": 0.26, "r²SCAN+rVV10": 0.3, "optB88-vdW": 0.25, "RPBE": 0.23}}, "top_above_the_free_molecule_eV": {"covered": {"rev-vdW-DF2": -2.26, "r²SCAN+rVV10": -2.61, "optB88-vdW": -2.28, "RPBE": -0.28, "range": "2.33 eV, 125% of their mean size (0.35 eV without RPBE)", "signs": "agree"}, "clean": {"rev-vdW-DF2": -5.18, "r²SCAN+rVV10": -5.75, "optB88-vdW": -5.12, "RPBE": -3.07}}, "rise_of_the_top_from_the_clean_face_eV": {"rev-vdW-DF2": 2.92, "r²SCAN+rVV10": 3.13, "optB88-vdW": 2.84, "RPBE": 2.78, "range": "0.35 eV, 12% of their mean size (0.29 eV without RPBE)", "signs": "agree"}, "entrance": "PET-MAD pressed the molecule through the layer onto the slab and lifted it off in several ways, and DFT relaxed only the highest point of the lowest one or two, with the height of its centre held and springs that keep its bonds from stretching far, which can raise it. A point whose layer then moved by over 0.8 Å is passed over, so the easiest way in may be lower. It lay 4.7 Å from the slab, and at -0.88 eV against the free molecule in rev-vdW-DF2. So no clear barrier over the gas was seen, but the potential may hide one further in.", "rates": {"about": "By transition-state theory, at kT/h over the highest in free energy of the top and the two sides, with no tunnelling, diffusion or count of equivalent paths. Where two fragments meet, a constant is per site, and is to be multiplied by both coverages. The adsorbate's atoms vibrate harmonically on a rigid slab, with imaginary modes and those under 50 cm⁻¹ raised to that, which understates the entropy of what is loosely bound. They leave out the layer's own vibrations and the entropy of its arrangements. The products apart have no energy here, so no rise to them is counted.", "°C": [200, 300, 400], "forward": {"rev-vdW-DF2_zero_point_change_to_the_top_eV": -0.01, "rev-vdW-DF2_prefactor_over_the_top_at_300_°C_per_s": "2.3e+12", "log10_rate_constant_per_s": {"rev-vdW-DF2": [4.5, 5.9, 6.9], "r²SCAN+rVV10": [3.3, 4.9, 6.0], "optB88-vdW": [4.2, 5.6, 6.7], "RPBE": [4.4, 5.8, 6.8], "range": [1.2, 1.0, 0.9], "range_without_RPBE": [1.2, 1.0, 0.9]}}, "from_the_gas": {"about": "Of an ideal gas that is trapped at every collision, and then either leaves or takes this step, on 15 sites a nm². It assumes a free way to where the path begins, which may be a ready hole in the layer, so the real chance may be orders of magnitude lower.", "collisions_per_site_and_s_at_10_Pa": [4800.0, 4300.0, 4000.0], "log10_chance_per_collision_if_the_way_in_is_free": {"rev-vdW-DF2": [0.0, 0.0, 0.0], "r²SCAN+rVV10": [0.0, 0.0, 0.0], "optB88-vdW": [0.0, 0.0, 0.0], "RPBE": [-3.4, -3.8, -4.0], "range": [3.4, 3.8, 4.0], "range_without_RPBE": [0.0, 0.0, 0.0]}}}, "in_rev-vdW-DF2": {"apart": {"MoO2Br2*": "Mo to 4 Mo; O to 1 Mo; O to 3 Mo"}, "along_the_path": {"before": {"eV_against_the_top_on_the_structures_mesh": -0.71, "parting_Mo1–Br3_Å": 2.53, "bonded": "Mo to 4 Mo; O to 1 Mo; O to 3 Mo"}, "top": {"eV_against_the_top_on_the_structures_mesh": 0.0, "parting_Mo1–Br3_Å": 3.79, "bonded": "Mo to 4 Mo; O to 1 Mo; O to 3 Mo"}, "after": {"eV_against_the_top_on_the_structures_mesh": -0.02, "parting_Mo1–Br3_Å": 4.29, "bonded": "Mo to 4 Mo; O to 1 Mo; O to 3 Mo"}}, "at_the_top": {"bonds_to_the_slab_Å": {"Mo1–Mo(s)": [2.59, 2.65, 3.06, 3.11], "O4–Mo(s)": [2.17], "O5–Mo(s)": [2.08, 2.09, 2.21]}, "own_bonds_Å": {"Mo1–Br2": 2.48, "Mo1–O4": 1.79, "Mo1–O5": 2.06}, "bader_charge_e": -1.86, "bader_charges_e": {"Mo1": 1.3, "Br2": -0.49, "Br3": -0.66, "O4": -0.94, "O5": -1.08}, "work_function_eV": {"the_layer_alone": 2.9, "with_it": 5.2}, "wavenumbers_cm-1": "29i 31 46 69 96 109 146 164 244 261 325 422 437 515 730", "to_the_nearest_spectators_Å": ["Br3–H(l) 2.22", "Br3–H(l) 2.30", "Br3–H(l) 2.72"], "structure_Å": "Mo1 0.00 0.00 2.04; Br2 0.93 -1.30 3.93; Br3 -2.91 -1.65 3.83; O4 -1.22 1.31 2.15; O5 1.91 0.17 1.28; Mo(s) -1.10 -1.21 0.04; Mo(s) -2.02 1.41 0.14; Mo(s) 1.69 -1.40 -0.09; Mo(s) 0.83 1.20 -0.17; Mo(s) 3.58 0.88 0.03; H(l) -2.98 -0.45 1.96; H(l) -2.14 -2.79 1.99; H(l) -4.90 -2.59 2.23"}}, "doubts": ["Some of these results are doubtful; see the notes after them."], "notes_on_the_results": {"doubts": ["On PET-MAD 97 of 112 starts of MoO2Br2* on the clean face broke up, so it may split as it lands. Its state is only the lowest that stayed whole."]}, "run_times": ["a search for a fragment's layers with the learned potential PET-MAD (100 atoms): 1,037 s on 16 vCPUs (AMD EPYC).", "anneals by molecular dynamics, and relaxations with a learned potential, and not DFT (88 atoms): 86 s on one shared H100.", "relaxations with a learned potential, and not DFT (88 atoms): 1 s on one shared H100.", "rev-vdW-DF2 relaxation of a slab in our DFT code, 5 runs (88 atoms): 40 to 59 s each on 16 vCPUs (AMD EPYC).", "rev-vdW-DF2 single point on a slab in our DFT code, with a search for lower electronic states, 4 runs (88 to 93 atoms): 22 to 318 s each on 16 vCPUs (AMD EPYC).", "a search for a fragment's poses with the learned potential PET-MAD (69 atoms): 492 s on 16 vCPUs (AMD EPYC).", "a search for a step's saddles with the learned potential PET-MAD, 3 runs (69 to 93 atoms): 241 to 2,188 s each on 16 vCPUs (AMD EPYC, Intel Xeon).", "a search for a fragment's poses among spectators with the learned potential PET-MAD (93 atoms): 1,159 s on 16 vCPUs (Intel Xeon).", "rev-vdW-DF2 search for a saddle and its ends in our DFT code, with the learned potential PET-MAD choosing the steps, 2 runs (93 atoms): 414 to 1,283 s each on 16 vCPUs (AMD EPYC, Intel Xeon).", "r²SCAN+rVV10 single point on a slab in our DFT code, with a search for lower electronic states, 2 runs (88 to 93 atoms): 134 to 225 s each on 16 vCPUs (AMD EPYC).", "optB88-vdW single point on a slab in our DFT code, with a search for lower electronic states, 2 runs (88 to 93 atoms): 40 to 63 s each on 16 vCPUs (AMD EPYC).", "RPBE single point on a slab in our DFT code, with a search for lower electronic states, 2 runs (88 to 93 atoms): 44 to 46 s each on 16 vCPUs (AMD EPYC).", "rev-vdW-DF2 force constants of an adsorbate by finite differences in our DFT code (93 atoms): 467 s on 16 vCPUs (AMD EPYC)."]}